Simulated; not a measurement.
{"formula": "Sb(TeO3)Cl", "space_group": "Pnma", "property": "Bader charges", "method": {"name": "r²SCAN+rVV10, with Bader's analysis of the density", "program": "our DFT code", "known_error": "In our tests on over 100 crystals, our DFT code's and VASP's mean charges of an element differed by 0.01 e in the median, and by about 0.3 e at most, in perchlorates, where our DFT code's match a calculation with all the electrons."}, "notes": ["A Bader charge is not an oxidation state: in a salt it's usually smaller, and in an alloy it also counts how the atoms share the space.", "Our own script averages the atoms' charges, and gives any maximum of the density on a bond between two like atoms of a non-metal or metalloid to those atoms.", "The values leave out spin–orbit coupling.", "The remaining notes are on the crystal's structure and ground state.", "The gap in r²SCAN+rVV10 is typically 20 to 30% too narrow, by our tests."], "structure": {"cell": {"a": 11.17, "b": 5.409, "c": 7.197}, "sites": [["Sb", "4c", 0.2487, 0.25, 0.0773], ["Te", "4c", 0.4297, 0.25, 0.6761], ["Cl", "4c", 0.0787, 0.25, 0.4003], ["O", "4c", 0.2798, 0.25, 0.8003], ["O", "8d", 0.1249, 0.5027, 0.0075]], "relaxed_in": "r²SCAN+rVV10", "starting_structure": "a calculated one from the Materials Project"}, "values": {"mean_charges_e": {"Sb": 2.0, "Te": 2.42, "Cl": -0.72, "O": -1.23}, "mean_basin_volumes_Å3": {"Sb": 20.6, "Te": 17.5, "Cl": 28.6, "O": 14.0}}, "ground_state": {"method": "r²SCAN+rVV10", "program": "our DFT code", "energy_above_hull_meV_per_atom": 0, "magnetic_order": "none"}, "run_times": {"this_property": ["Our DFT code, r²SCAN+rVV10 single point with Bader charges (24 atoms, 96 k-points): 15 s on 16 vCPUs (AMD EPYC)."]}}